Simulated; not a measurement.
{"formula": "Ag2Zn6Al", "space_group": "C2/c", "property": "orbital make-up of the electronic states", "method": {"name": "r²SCAN, with Löwdin's projections of the states", "program": "our DFT code", "known_error": "In our tests on 61 crystals, our DFT code and VASP agreed within 0.05 eV on a centre and 1 point on a share nine times in ten, but another choice of orbitals often changes a share by 10 to 60% of itself, and typically moves a centre by 0.1 eV, or by 0.3 for an early metal's d and 0.7 for a metal's p."}, "notes": ["Our DFT code projects the states on free atoms' orbitals, made orthogonal by Löwdin's method, and our own script averages over energy, so counts and shares are approximate.", "A shell's centre is the mean energy of the middle 80% of its filled states, over all its element's atoms, and its marks are the means around their 10% and 90% points. Its count includes its share of the bonds, so a formally empty shell has one too.", "In our tests against measurement (in arXiv:1505.05245 and arXiv:2007.11150), r²SCAN put the d states of Zn and Cd 1.6 to 3.2 eV too high.", "Energies are from the Fermi level, and states are counted down to −12 eV, or −17 for Zn 3d and Al 3p. A shell may have gaps between its marks, so its centre is a mean and needn't be a level. Weight in a distant band can pull a mark far out, and the centre too.", "Densities of states are of both spins, and are converged to about 5%, except beside narrow peaks and in dips. Those at the Fermi level are averaged over about 0.1 eV, so beside a steep edge they take in its tail."], "caution": "Some of these results are doubtful; see the notes after them.", "values": {"filled_shells": {"Ag 4d": {"electrons_per_atom": 9.8, "centre_eV": -5.42, "lower_mark_eV": -6.7, "upper_mark_eV": -4.4}, "Zn 3d": {"electrons_per_atom": 10.0, "centre_eV": -7.97, "lower_mark_eV": -8.6, "upper_mark_eV": -7.4}, "Al 3p": {"electrons_per_atom": 3.5, "centre_eV": -4.34, "lower_mark_eV": -8.5, "upper_mark_eV": -1.1}}, "states_at_the_fermi_level_per_eV_per_atom": 0.21, "mean_states_per_eV_per_atom_in_ranges_from_the_fermi_level": {"−1.5 to 0 eV": 0.25, "−0.3 to 0 eV": 0.22, "0 to 0.3 eV": 0.21, "0 to 1.5 eV": 0.26}, "shares_at_the_fermi_level_percent": {"Al 3p": 10, "Ag 4d": 3, "Zn 3d": 2, "the rest": 85}, "states_at_the_fermi_level_per_eV_per_atom_of_its_element": {"Ag 4d": 0.031, "Zn 3d": 0.005, "Al 3p": 0.18}}, "structure": {"cell": {"a": 7.45, "b": 11.098, "c": 7.83, "beta": 119.2}, "sites": [["Ag", "8f", 0.2155, 0.2484, 0.2974], ["Zn", "8f", 0.0602, 0.4138, 0.4361], ["Zn", "8f", 0.1605, -0.0001, 0.6887], ["Zn", "8f", 0.133, 0.1533, 0.9327], ["Al", "4e", 0, 0.6255, 0.25]], "relaxed_in": "r²SCAN", "starting_structure": "a calculated one from the Alexandria database"}, "ground_state": {"method": "r²SCAN", "program": "our DFT code", "energy_above_hull_meV_per_atom": 59, "magnetic_order": "none"}, "notes_on_the_results": {"notes": ["Within 1.5 eV of the Fermi level the density of states, per eV and atom and averaged over about 0.1 eV, is highest (0.32) at the upper end of that range. Within 1.5 eV of the Fermi level it is lowest (0.21) at the Fermi level.", "The rest of the states lies in shells that aren't named, such as most elements' outer s, or in no orbital, as between the atoms. At the Fermi level it is so large that the named shells are a poor description. Most metals' empty p shells aren't projected on, so their neighbours' counts and shares take in part of that weight.", "The remaining notes are on the crystal's structure and ground state.", "The crystal's relaxation moved far from the starting structure."]}, "run_times": {"this_property": ["Our DFT code, r²SCAN single point with density of states (18 atoms, 245 k-points, 1,440-point k-mesh for the density of states): 2.4 min on 16 vCPUs (Intel Xeon)."]}}